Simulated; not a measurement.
{"formula": "V3Fe", "space_group": "Pm-3n", "property": "magnetic ordering temperature, exchange couplings and magnons", "method": {"name": "r²SCAN linear response, with a classical Monte Carlo", "program": "The DFT code and UppASD 6.0.2"}, "notes": ["The spins are turned slightly, with all the electrons free to relax, and the energy is mapped on E = −Σ J e·e over pairs of unit vectors, so a positive J favours parallel spins.", "The Curie–Weiss temperature is much rougher than an ordering temperature, and can have the wrong sign where couplings compete.", "A coupling's neighbours are the number of such pairs that an atom of its first site has, on average.", "The remaining notes are on the crystal's structure and ground state.", "A real form can lie above another if it is made at high pressure or temperature. DFT can also misrank two forms, as r²SCAN puts rutile above anatase, and hcp Co above bcc.", "r²SCAN puts the magnetic metals Cr, Fe and Co too low in energy beside many of their compounds, so one that has been made can seem unstable, most of all where that element is among its competing phases.", "r²SCAN can give a metal moments that are too large, or that the real one lacks, and can choose the wrong order."], "caution": "Some of these results are doubtful; see the notes after them.", "values": {"neel_temperature_K": 114, "mean_field_temperature_K": 201, "curie_weiss_temperature_K": 145, "model_keeps_the_order": true, "magnon_bandwidth_meV": 90, "mean_spins_by_hirshfeld_partitioning_μB": {"Fe": 1.56}, "chief_couplings": [{"pair": "Fe–Fe", "distance_Å": 4.02, "neighbours": 8, "spins": "half opposed", "J_meV": 12.0}, {"pair": "Fe–Fe", "distance_Å": 4.64, "neighbours": 6, "spins": "opposed", "J_meV": -7.7}, {"pair": "Fe–Fe", "distance_Å": 8.04, "neighbours": 8, "spins": "opposed", "J_meV": -1.8}, {"pair": "Fe–Fe", "distance_Å": 9.28, "neighbours": 6, "spins": "parallel", "J_meV": -1.2}, {"pair": "Fe–Fe", "distance_Å": 10.37, "neighbours": 12, "spins": "opposed", "J_meV": 0.43}, {"pair": "Fe–Fe", "distance_Å": 10.37, "neighbours": 12, "spins": "opposed", "J_meV": -0.19}]}, "structure": {"cell": {"a": 4.64}, "sites": [["V", "6c", 0.25, 0, 0.5], ["Fe", "2a", 0, 0, 0]], "relaxed_in": "r²SCAN", "starting_structure": "a calculated one from the Materials Project"}, "ground_state": {"method": "r²SCAN", "program": "dft", "energy_above_hull_meV_per_atom": 13, "magnetic_order": "antiferromagnetic"}, "notes_on_the_results": {"notes": ["With all its spins parallel, the crystal lies 24 meV per spin above this order in r²SCAN, which is far more than in the model. So its spins don't follow the model, and none of these values can be relied on.", "In this calculation it is a metal. The spins of Fe are given the atoms' own moments, by Hirshfeld's partitioning, since the DFT code's figure for the moment that turns with each is much smaller, or of the other sign. The magnons depend on that choice, and are rough.", "All of one atom's couplings add up to: Fe +51.3 meV. In such a sum each counts as positive where it favours this order. The model fades them out between 12 and 24 Å, and each sum is of the faded ones, though the chief couplings are given whole. In the model, parallel spins lie 7.2 meV per spin above this order, with the structure held.", "In the model this order is stable against every small turn, so no spiral, canting or other order lies lower. But the DFT code, with all the couplings that its k-mesh gives and none faded out, warned that the order is unstable. So it is doubtful that the order holds, though the model keeps it.", "Couplings that oppose this order cancel 58% of those that favour it. The Monte Carlo's figure is sensitive to errors in that share.", "The magnons are from linear spin-wave theory without anisotropy, and long waves travel at 9.8 km/s. But the long waves depend too much on distant couplings for that to be given as a value. The higher magnons would be broadened by the electrons' spin flips.", "The response is on a k-mesh of 432 points, with a smearing of 0.1 eV.", "A metal's distant couplings converge slowly. In our test on 142 metals of up to 16 atoms, by the force theorem, a k-mesh 1.5 times as fine, with the couplings faded out by 36 Å, changed the mean-field temperature by a median 1%. It changed those stiffnesses and magnon speeds that we would give as values by a median 3%, and one in ten by over 14%, and it reversed the order's stability against small turns in 9 of the metals.", "The remaining notes are on the crystal's structure and ground state.", "The crystal lies 13 meV per atom above another structure of this formula, one built by analogy with a form of Mn₃Fe, in space group P4/mmm."]}, "run_times": {"this_property": ["r²SCAN single point (16 atoms, 4×4×4 k-mesh, spin-polarised, light settings): 39 s on 4 vCPUs (Intel Xeon).", "r²SCAN single point with exchange couplings (16 atoms, 432 k-points, spin-polarised): 17 min on 60 vCPUs (Intel Xeon).", "UppASD, classical Heisenberg Monte Carlo temperature scan with the model's ground state and spin waves (4 spins and 2,420 couplings per cell, supercells of some thousands of spins): 3.7 min on 4 vCPUs (AMD EPYC).", "Together these used 17 vCPU-hours."]}}